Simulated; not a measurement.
{"formula": "LiSc2TaO6", "space_group": "R3", "property": "electric field gradients and quadrupole couplings", "method": {"name": "r²SCAN", "program": "dft", "known_error": "In our tests on 74 crystals, 83 quadrupole couplings of various elements lay typically 10% from the measured ones, and within 25% four times in five, though small ones can be far off."}, "notes": ["The gradients are for atoms at rest. Vzz is the tensor's principal value of largest size. A coupling is the size of eQVzz/h, for the isotope's tabulated quadrupole moment Q (Stone, IAEA, INDC(NDS)-0833, 2021). A site's number counts its element's sites in the structure's order.", "Spin–orbit coupling is left out, which can move the gradients at and beside Ta. In our tests it moved some heavy elements' by next to nothing, and Bi's in Bi₂Se₃ by over half.", "The remaining notes are on the crystal's structure and ground state.", "In a wide-gap oxide of Ti, V, Nb, Ta, Mo or W, the gap in r²SCAN is typically 0 to 15% below the measured edge of absorption, by our tests."], "values": {"sites": {"Li": {"Vzz_1e21_V_per_m2": 0.164, "asymmetry": 0.0, "isotope": "7Li", "quadrupole_coupling_size_MHz": 0.159, "highest_NQR_line_MHz": 0.079}, "Sc1": {"Vzz_1e21_V_per_m2": 2.49, "asymmetry": 0.0, "Vzz_axis": "along c", "isotope": "45Sc", "quadrupole_coupling_size_MHz": 13.3, "highest_NQR_line_MHz": 2.84}, "Sc2": {"Vzz_1e21_V_per_m2": -0.164, "asymmetry": 0.0, "Vzz_axis": "along c", "isotope": "45Sc", "quadrupole_coupling_size_MHz": 0.874, "highest_NQR_line_MHz": 0.187}, "Ta": {"Vzz_1e21_V_per_m2": 13.3, "asymmetry": 0.0, "isotope": "181Ta", "quadrupole_coupling_size_MHz": 1016, "highest_NQR_line_MHz": 218}, "O1": {"Vzz_1e21_V_per_m2": 1.46, "asymmetry": 0.71, "isotope": "17O", "quadrupole_coupling_size_MHz": 0.906, "highest_NQR_line_MHz": 0.251}, "O2": {"Vzz_1e21_V_per_m2": -2.25, "asymmetry": 0.61, "isotope": "17O", "quadrupole_coupling_size_MHz": 1.39, "highest_NQR_line_MHz": 0.392}}}, "structure": {"cell": {"a": 5.278, "c": 14.335}, "sites": [["Li", "3a", 0, 0, 0], ["Sc", "3a", 0, 0, 0.2307], ["Sc", "3a", 0, 0, 0.7296], ["Ta", "3a", 0, 0, 0.5259], ["O", "9b", 0.0028, 0.3522, 0.7995], ["O", "9b", 0.0524, 0.6796, 0.2905]], "relaxed_in": "r²SCAN", "starting_structure": "a calculated one from the Alexandria database"}, "ground_state": {"method": "r²SCAN", "program": "dft", "energy_above_hull_meV_per_atom": 44, "magnetic_order": "none"}, "run_times": {"this_property": ["r²SCAN single point with electric field gradients (10 atoms, 7×7×7 k-mesh): 17 s on 4 vCPUs (Intel Xeon)."]}}